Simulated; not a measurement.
{"formula": "Ta3RuPt2", "space_group": "Pmma", "property": "Mössbauer parameters", "of": {"nucleus": "99Ru"}, "method": {"name": "r²SCAN", "program": "dft", "known_error": "In our tests its isomer shifts missed 11 measured ones by 0.06 mm/s on average, of a range of 1.9."}, "notes": ["The parameters are for atoms at rest. Velocities are for the γ ray of 89.4 keV. The coupling is eQVzz, for the excited level's tabulated quadrupole moment Q of +231 mb (Stone, IAEA, INDC(NDS)-0833, 2021).", "The isomer shift is against Ru metal, from the density at the nucleus by a straight line that is fitted to the measured shifts of 11 sites. Four of those are complex ions, which we calculated in salts of our own choice. We haven't compared this nucleus's calculated couplings with measured ones.", "Spin–orbit coupling is left out, which can move the gradients at and beside Ta and Pt. In our tests it moved some heavy elements' by next to nothing, and Bi's in Bi₂Se₃ by over half."], "structure": {"cell": {"a": 13.797, "b": 2.847, "c": 4.9}, "sites": [["Ta", "2e", 0.25, 0, 0.0353], ["Ta", "4i", 0.0896, 0, 0.6611], ["Ru", "2f", 0.25, 0.5, 0.5262], ["Pt", "4j", 0.0807, 0.5, 0.1665]], "relaxed_in": "r²SCAN", "starting_structure": "a calculated one from the Open Quantum Materials Database"}, "values": {"sites": {"Ru": {"isomer_shift_mm_per_s": -0.01, "quadrupole_coupling_mm_per_s": -0.47, "Vzz_1e21_V_per_m2": -6.03, "asymmetry": 0.12, "Vzz_axis": "along b (towards a neighbouring Ru)"}}}, "ground_state": {"method": "r²SCAN", "program": "dft", "energy_above_hull_meV_per_atom": 70, "magnetic_order": "none"}, "notes_on_the_results": {"notes": ["By Löwdin's projections, Ru's d orbitals hold 7.33 electrons, and dxy + dx²−y² − (dxz + dyz)/2 − dz² is −0.05, with z along the axis of Vzz. These counts move charge from anions to cations, so they compare only between sites with like neighbours, and to about 0.03 electron. A positive imbalance makes Vzz more positive, but uneven p orbitals, which aren't counted, often outweigh it."]}, "run_times": {"this_property": ["r²SCAN single point with electric field gradients, 2 runs (12 atoms): 13 s (480 k-points) and 20 s (968 k-points) on 16 vCPUs (AMD EPYC).", "r²SCAN single point (12 atoms, 480 k-points): 16 s on 16 vCPUs (AMD EPYC).", "Together these used 13 vCPU-minutes."]}}